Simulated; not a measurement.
{"title": "Selective deposition: binding and first reactions of SiH₃(nBu) [butylsilane] on methylated amorphous SiO₂ (a model of SiOCH), with 2.8 Si–CH₃ and 1.4 OH per nm²", "notation": "A star marks what is bound to the surface. nBu is butyl.", "series": [{"series": "Selective deposition: SiH₃(nBu) [butylsilane] on each surface", "what_changes": "the surface"}, {"series": "Selective deposition: each inhibitor on methylated amorphous SiO₂ (a model of SiOCH), with 2.8 Si–CH₃ and 1.4 OH per nm²", "what_changes": "the inhibitor"}], "method": {"slab": "The slab was cut from a glass that the learned potential PET-MAD-S 1.6 quenched from the melt, and that r²SCAN+rVV10 relaxed to zero stress. Its lower part is held, and the cut bonds there are capped with H or OH. That potential chose which silanols to condense, and CH₃ then took the place of four of the six OH that were left. One OH lies in the open, and the other is sheltered, on a Si that also bears a CH₃. r²SCAN+rVV10 relaxed that, and found none of a learned potential's annealed forms lower. For this record DFT relaxed all but the 34 held atoms of the slab's 109 (Si₂₉C₄H₂₀O₅₆), in a periodic cell of 12.05 by 12.04 Å at 91° (1.45 nm²) that is 32.5 Å high.", "dft": "Plane-wave PAW DFT, with a cutoff of 540 eV (around which the plane waves fade out), the Γ point alone, Gaussian smearing of 0.01 eV and a dipole correction. Each gas is one molecule in a box, at the same cutoff. Structures were converged on r²SCAN+rVV10's own forces, to 0.03 eV/Å unless a doubt says otherwise, by our optimiser, in which a learned potential only chooses the next point. Each energy is then a single point with a search for lower electronic states, magnetic ones included. The values in HSE06-D3(BJ), optB88-vdW, rev-vdW-DF2 and ωB97M-V are such single points on r²SCAN+rVV10's structures, and not those methods' own minima or saddles. The values on a finer k-mesh are single points on the same structures.", "search_for_poses": "Poses of the whole molecule were proposed by the learned potential PET-MAD-S 1.6.0 and another learned potential, from 240 starts and by brief heating. DFT relaxed 6 of the lowest. The bound state is the lowest that stayed whole, of those and of the reactions' own starts, and a lower one may exist.", "search_for_reactions": "The sorts of reaction were chosen by rule, from the molecule's groups and the face's sites. Each was searched with the potential PET-MAD (PET-MAD-S 1.6, learned from r²SCAN without spin), with D3(BJ) added, from many docked starts at a few sites of each kind and from the lowest poses, by climbing from half-made bonds and by driving them. A second search with a learned potential proposed further paths. DFT followed the likeliest paths of the likeliest sorts, going by their tops and by how firmly their products are held. A product is its own path's, and a lower one may lie at another site. A saddle has a negative curvature in DFT, and was followed down on both sides. No barrier was searched for between the gas, the bound state and a path's own start. A lower path, or another reaction altogether, may exist.", "warnings": "The optimiser's points go through the program's interface for dynamics, which can warn of a trajectory's energy whenever the search jumps to an unrelated structure. A real change of electronic state at a given structure shows against its single point, and is then listed as a doubt.", "states": "All of these are r²SCAN+rVV10's, unless a key names another method. An atom's number is its place in the cell, and a bonded neighbour is any atom within about 1.3 times the sum of the covalent radii, which at a saddle can be a mere contact. Energies count from the surface before the step, with any arriving gas far away. An imaginary wavenumber is from DFT's curvature along a direction that the optimiser's model gave, so its size is a lower limit. A slab's gap and edges are those of the whole thin slab at its k-points, surface states and underside included, so they aren't the material's own. Where a molecule has no bound empty level, its LUMO is a state of its box. The dipole is the whole cell's, and is positive where its positive end is on top. Lists of vibrations hold the other atoms still, and so can give a smaller imaginary one. Positions are those of the molecule and the atoms that hold it, with the vacuum along +z."}, "known_errors": ["This method's transition states missed our check against measurements: r²SCAN+rVV10 put 18 of 19, mostly of small molecules on silicon and metals, lower against the gas than experiments do, and was off by 0.38 eV on average (76% of their mean size, or 3.7 decades in a rate at 250 °C), and rev-vdW-DF2 by 0.30 eV (59%). A second check judged r²SCAN+rVV10's mean errors by pass marks that we fixed beforehand. Its measurements are mostly of small molecules, and its desorptions mostly of weakly bound ones, near 200 K. The 55 free-energy barriers to desorption from metals were 22% off, mostly too high, which passes, but is no better than guessing one value for all (rev-vdW-DF2 was 30% off, mostly too low, and misses). Without Au and Ag r²SCAN+rVV10's error is 32%, which would miss. The 31 on bare oxides and graphite were 18% off, which passes (rev-vdW-DF2 was 29% off, and misses). The 20 prefactors of desorption were 1.5 decades off, mostly too high, which only just passes, but is no better than guessing one value for all. The 16 free-energy barriers to a first reaction on metals were 26% off, mostly too low, which misses (rev-vdW-DF2 was 26% off, mostly too low, and misses). The 14 free-energy barriers to a layer's decomposition on metals were 51% off, mostly too high, which misses, and is no better than guessing one value for all (rev-vdW-DF2 was 50% off, and misses). The worst was four times too high, in a perfect layer that left its fragments no free site, and 3 more layers gave no value. The 10 chances that a precursor reacts at a collision were 4.2 decades off, too high in 8, which misses, and is no better than guessing one value for all (rev-vdW-DF2 was 4.0 decades off, too high in 8, and misses). About half of those references are our estimates from the dose that saturates a face, whereas the calculation is for its best site. The 12 chances that H₂ or CH₄ reacts at a collision with a metal were 1.6 decades off, too high in 12, which passes (rev-vdW-DF2 was 1.0 decades off, too high in 10, and passes). The 43 full layers' densities were 27% off, which misses. On metals the outcome was right for 42 of 43 molecules that react on heating, and 18 of 27 that leave whole, which misses. Another 5 of its slowest cases hadn't ended. No rate was checked for a precursor of Mo, Ru or Hf, on a native oxide, or for any precursor on a layer.", "In r²SCAN+rVV10, 39 bound states moved by 0.02 eV on average (1% of the binding), and by 0.2 eV at most. The tops of 34 fastest reactions moved by 0.11 eV (11% of the barrier): four were lower by 0.1 to 0.5 eV, and three were higher, the worst by 0.8 and 1.2 eV. Once a slower reaction's top fell by 0.5 eV, which made it the fastest. Both searches share their potentials and their rules for sites, so they can miss the same path.", "Outside the rates, energies are electronic ones, extrapolated to no smearing, with no zero-point, thermal or entropy terms and no spin–orbit coupling. They hold for this slab and coverage, and the slab's size wasn't varied for this case.", "The face is one ideal slab, without steps, defects or impurities other than any that its description names, and it carries one such molecule in each cell.", "These are calculated steps on ideal slabs, and no forecast of whether or where a film grows, even where the methods agree. A rule that we built on such steps called 22 of 50 published cases of selective deposition rightly (44%), where always saying “no selectivity” gets 25.", "The SiOCH slab may not be in its lowest form. "], "doubts": ["This is one patch of 1.5 nm² of one glass, whose sites differ from each other and from other patches'. It has strained small rings, and hollows about 5 Å deep. Its methyls are all on top, where a real low-k film also has them inside, and often pores."], "binding": {"value": {"quantity": "adsorption energy, which is negative where it binds. With its sign turned it's the barrier to desorption, if none lies in the way of adsorption", "eV": {"r²SCAN+rVV10": -0.6, "HSE06-D3(BJ)": -0.73, "optB88-vdW": -0.83, "rev-vdW-DF2": -0.56, "ωB97M-V": -0.68, "r²SCAN+rVV10 on a finer k-mesh": -0.6}, "agreement": "The slab's 5 methods with dispersion agree on the sign, and span 0.27 eV, or 45% of r²SCAN+rVV10's value."}, "relaxed_poses_above_the_lowest_in_r²SCAN+rVV10_eV": "0.00, 0.04, 0.04, 0.04, 0.06, 0.08. These are the relaxations' own energies, before any search for a lower magnetic state.", "held_by": "no bond or hydrogen bond, going by distances", "shortest_distances_Å": {"its C to the face's H": 2.47}, "states": {"the surface alone": {"bonded_neighbours_Å": {"H103": "C102 1.09", "H107": "O106 0.96"}, "bader_charges_e": {"H103": 0.02, "H107": 0.61}, "gap_eV": {"r²SCAN+rVV10": 6.29, "HSE06-D3(BJ)": 7.33}, "band_edges_from_the_vacuum_eV": {"r²SCAN+rVV10": {"highest_filled": -7.73, "lowest_empty": -1.43}, "HSE06-D3(BJ)": {"highest_filled": -8.57, "lowest_empty": -1.24}}, "dipole_e_Å": -0.13}, "the free molecule": {"bonded_neighbours_Å": {"Si110": "H113 1.49, H111 1.49, H112 1.49, C117 1.87", "C114": "H120 1.09, H118 1.09, H119 1.09, C115 1.52"}, "bader_charges_e": {"Si110": 2.8, "C114": 0.04}, "homo_lumo_gap_eV": {"r²SCAN+rVV10": 7.19, "HSE06-D3(BJ)": 7.49}}, "the bound molecule": {"bonded_neighbours_Å": {"H103": "C102 1.09", "H107": "O106 0.96", "Si110": "H111 1.48, H113 1.49, H112 1.49, C117 1.88", "C114": "H119 1.09, H120 1.09, H118 1.09, C115 1.52"}, "bader_charges_e": {"H103": 0.01, "H107": 0.61, "Si110": 2.8, "C114": 0.03, "sum over the atoms from the gas": 0.02}, "gap_eV": {"r²SCAN+rVV10": 5.9, "HSE06-D3(BJ)": 6.74}, "dipole_e_Å": -0.22}}, "vibrations": {"method": "r²SCAN+rVV10, harmonic, with imaginary wavenumbers written as negative", "moving_atoms": "C4H12Si", "zero_point_energy_less_the_reactants_eV": 0.03, "wavenumbers_per_cm": [3084, 3064, 3060, 3042, 3015, 3009, 2997, 2990, 2981, 2218, 2209, 2203, 1506, 1498, 1485, 1469, 1440, 1389, 1377, 1336, 1318, 1302, 1219, 1204, 1097, 1062, 1037, 1016, 957, 953, 925, 891, 886, 773, 749, 720, 607, 518, 387, 310, 290, 249, 181, 145, 138, 118, 91, 68, 49, 42, 28]}, "positions_Å": "C102 7.15 6.04 15.75; H103 6.28 5.44 15.47; O106 -0.95 0.89 15.90; H107 -0.04 0.59 15.99; Si110 3.72 6.06 16.64; H111 4.21 7.18 15.79; H112 4.68 5.87 17.77; H113 2.42 6.46 17.23; C114 2.34 0.86 16.59; C115 2.71 2.05 15.72; C116 3.11 3.27 16.55; C117 3.52 4.47 15.68; H118 1.55 1.11 17.30; H119 3.20 0.51 17.17; H120 2.02 0.00 15.99; H121 1.86 2.33 15.08; H122 3.53 1.78 15.05; H123 3.94 3.00 17.21; H124 2.28 3.54 17.20; H125 4.44 4.23 15.13; H126 2.76 4.63 14.91"}, "reactions": [{"sort": "exchange of its H with the face's O–H", "equation": "O–H* + SiH₃(nBu) → O–SiH₂(nBu)* + H₂", "reacting_bonds": {"where_the_path's_search_began": "at an OH bonded to one Si, with that group's own hydrogen", "bonds_to_form": ["H107–H111", "Si110–O106"], "bonds_to_break": ["O106–H107", "Si110–H111"]}, "outcome": "One saddle was found on the path.", "values": [{"quantity": "barrier, from the bound molecule to the highest saddle", "eV": {"r²SCAN+rVV10": 1.58, "HSE06-D3(BJ)": 1.65, "optB88-vdW": 1.64, "rev-vdW-DF2": 1.58, "ωB97M-V": 1.73, "r²SCAN+rVV10 on a finer k-mesh": 1.58}, "agreement": "The slab's 5 methods with dispersion span 0.15 eV, or 9% of r²SCAN+rVV10's value."}, {"quantity": "energy of the highest saddle, from the reactants apart", "eV": {"r²SCAN+rVV10": 0.98, "HSE06-D3(BJ)": 0.92, "optB88-vdW": 0.81, "rev-vdW-DF2": 1.02, "ωB97M-V": 1.04, "r²SCAN+rVV10 on a finer k-mesh": 0.98}, "agreement": "The slab's 5 methods with dispersion agree on the sign, and span 0.23 eV, or 23% of r²SCAN+rVV10's value."}, {"quantity": "reaction energy with all the products on the surface, from the reactants apart", "eV": {"r²SCAN+rVV10": -1.37, "HSE06-D3(BJ)": -1.42, "optB88-vdW": -1.6, "rev-vdW-DF2": -1.32, "ωB97M-V": -1.44, "r²SCAN+rVV10 on a finer k-mesh": -1.37}, "agreement": "The slab's 5 methods with dispersion agree on the sign, and span 0.28 eV, or 20% of r²SCAN+rVV10's value."}, {"quantity": "reaction energy with the by-product in the gas, from the reactants apart", "eV": {"r²SCAN+rVV10": -1.33, "HSE06-D3(BJ)": -1.35, "optB88-vdW": -1.52, "rev-vdW-DF2": -1.26, "ωB97M-V": -1.38, "r²SCAN+rVV10 on a finer k-mesh": -1.33}, "agreement": "The slab's 5 methods with dispersion agree on the sign, and span 0.26 eV, or 20% of r²SCAN+rVV10's value."}, {"quantity": "desorption energy of the by-product, which includes the surface's relaxation afterwards, with no barrier searched for", "eV": {"r²SCAN+rVV10": 0.05, "HSE06-D3(BJ)": 0.07, "optB88-vdW": 0.08, "rev-vdW-DF2": 0.06, "ωB97M-V": 0.06, "r²SCAN+rVV10 on a finer k-mesh": 0.05}, "agreement": "The slab's 5 methods with dispersion agree on the sign, and span 0.03 eV, about a value near zero."}], "states": [{"state": "the path's start", "is": "a minimum", "energy_eV": -0.56, "lengths_Å": {"H107–H111": 2.69, "Si110–O106": 3.48, "O106–H107": 0.96, "Si110–H111": 1.49}, "bonded_neighbours_Å": {"O106": "H107 0.96, Si71 1.62", "H107": "O106 0.96", "Si110": "H113 1.48, H112 1.49, H111 1.49, C117 1.87", "H111": "Si110 1.49"}, "bader_charges_e": {"O106": -1.44, "H107": 0.61, "Si110": 2.8, "H111": -0.71, "sum over the atoms from the gas": 0.01}, "gap_eV": {"r²SCAN+rVV10": 5.7, "HSE06-D3(BJ)": 6.53}, "dipole_e_Å": -0.19}, {"state": "the saddle", "is": "a saddle", "energy_eV": 0.98, "lengths_Å": {"H107–H111": 1.17, "Si110–O106": 1.93, "O106–H107": 1.1, "Si110–H111": 1.7}, "angles_deg": {"O106–H107–H111": 133, "Si110–H111–H107": 83, "H107–O106–Si110": 74, "H111–Si110–O106": 70}, "imaginary_wavenumber_per_cm": 1020, "bonded_neighbours_Å": {"O106": "H107 1.10, Si71 1.65, Si110 1.93", "H107": "O106 1.10", "Si110": "H112 1.49, H113 1.50, H111 1.70, C117 1.88, O106 1.93", "H111": "Si110 1.70"}, "bader_charges_e": {"O106": -1.55, "H107": 0.54, "Si110": 2.88, "H111": -0.61}, "gap_eV": {"r²SCAN+rVV10": 4.83, "HSE06-D3(BJ)": 5.58}, "dipole_e_Å": -0.25}, {"state": "the path's end", "is": "a minimum", "energy_eV": -1.37, "lengths_Å": {"H107–H111": 0.74, "Si110–O106": 1.65, "O106–H107": 2.72, "Si110–H111": 3.96}, "bonded_neighbours_Å": {"O106": "Si71 1.61, Si110 1.65", "H107": "H111 0.74", "Si110": "H112 1.48, H113 1.48, O106 1.65, C117 1.86", "H111": "H107 0.74"}, "bader_charges_e": {"O106": -1.69, "H107": 0.01, "Si110": 2.97, "H111": -0.02}, "gap_eV": {"r²SCAN+rVV10": 5.71, "HSE06-D3(BJ)": 6.57}, "dipole_e_Å": -0.13}, {"state": "the surface after the step", "is": "a minimum", "lengths_Å": {"Si110–O106": 1.65}, "bonded_neighbours_Å": {"O106": "Si71 1.60, Si110 1.65", "Si110": "H112 1.48, H113 1.48, O106 1.65, C117 1.86"}, "bader_charges_e": {"O106": -1.69, "Si110": 2.97}, "gap_eV": {"r²SCAN+rVV10": 5.7, "HSE06-D3(BJ)": 6.55}, "band_edges_from_the_vacuum_eV": {"r²SCAN+rVV10": {"highest_filled": -7.09, "lowest_empty": -1.39}, "HSE06-D3(BJ)": {"highest_filled": -7.71, "lowest_empty": -1.16}}, "dipole_e_Å": -0.13}, {"state": "the leaving gas", "is": "a molecule of H₂", "lengths_Å": {"H107–H111": 0.74}, "bonded_neighbours_Å": {"H107": "H111 0.74", "H111": "H107 0.74"}, "bader_charges_e": {"H107": 0.0, "H111": 0.0}, "homo_lumo_gap_eV": {"r²SCAN+rVV10": 10.91, "HSE06-D3(BJ)": 11.48}}], "vibrations_at_its_top": {"method": "r²SCAN+rVV10, harmonic, with imaginary wavenumbers written as negative", "moving_atoms": "C4H13OSi", "zero_point_energy_less_the_reactants_eV": -0.06, "wavenumbers_per_cm": [3095, 3074, 3044, 3029, 3015, 3009, 2997, 2987, 2978, 2188, 2111, 2062, 1632, 1500, 1490, 1484, 1475, 1430, 1399, 1370, 1328, 1314, 1295, 1220, 1204, 1150, 1123, 1102, 1066, 1047, 1027, 1021, 983, 897, 878, 836, 754, 730, 712, 675, 593, 456, 414, 376, 294, 264, 243, 177, 163, 150, 144, 93, 83, 62, 42, 32, -1010]}, "positions_Å": {"the saddle": "Si71 10.27 0.69 14.48; O106 11.15 0.83 15.86; H107 11.28 1.63 16.61; Si110 13.02 0.82 16.33; H111 12.19 1.98 17.26; H112 13.41 0.08 17.56; H113 13.13 -0.25 15.28; C114 15.87 5.38 17.04; C115 15.47 4.31 16.04; C116 14.76 3.12 16.70; C117 14.23 2.11 15.68; H118 16.59 5.00 17.77; H119 14.99 5.73 17.60; H120 16.31 6.25 16.56; H121 16.34 3.95 15.48; H122 14.80 4.74 15.28; H123 13.94 3.50 17.32; H124 15.45 2.62 17.38; H125 13.70 2.65 14.88; H126 15.05 1.58 15.18", "the surface after the step": "Si71 10.29 0.70 14.51; O106 11.14 0.86 15.86; Si110 12.43 0.17 16.61; H112 12.20 0.29 18.07; H113 12.46 -1.26 16.24; C114 15.66 4.44 17.12; C115 15.28 3.26 16.25; C116 14.26 2.35 16.91; C117 13.98 1.07 16.10; H118 16.17 4.11 18.03; H119 14.78 5.01 17.43; H120 16.33 5.14 16.61; H121 16.17 2.67 16.00; H122 14.87 3.61 15.29; H123 13.33 2.91 17.07; H124 14.61 2.07 17.91; H125 13.86 1.34 15.05; H126 14.85 0.41 16.14"}}], "rates": {"about": "Rates are by transition-state theory, from each named method's energies on r²SCAN+rVV10's structures, with a value for each temperature. The spread is the range of the methods' logarithms. rev-vdW-DF2 and optB88-vdW are close kin, so their agreement shows little. Gases are ideal, with their translation, rigid rotation, symmetry number and spin. Calculated vibrations are r²SCAN+rVV10's harmonic ones, of the whole molecule and of the surface's light atoms that it engages. A small imaginary one counts as real, and any under 50 cm⁻¹ is raised to that. Every site is taken to cover 0.2 nm², to match the calculated one, to ignore its neighbours and to trap each molecule that strikes it while it's empty. Desorption follows from that by detailed balance. “At once” marks a constant over kT/h, about 10¹³ s⁻¹, where this theory fails and no spread is given. A reaction's rate is how fast an unreacted site is converted for good, if that were its only reaction. A product can fall back until its by-product leaves, or until a further step uses it up, which is assumed to take a second. Only the time that a site spends unreacted is counted, so a rate can exceed that step's. The rate includes the wait for a molecule, so it can't exceed the collisions, and methods that all reach that limit may still differ on the barrier. Tunnelling, other conformers and a weakly bound molecule's free gliding are left out, so the spread isn't the whole error. These are single steps on an ideal face, and not rates of growth.", "celsius": [150, 250, 350, 450], "gas_pressure_Pa": 10, "log10_collisions_with_a_site_per_second": [4.4, 4.4, 4.4, 4.3], "the_whole_molecule": {"vibrations": "calculated", "entropy_of_adsorption_J_per_mol_K_at_250_C_and_1_bar": -177, "desorption": {"log10_prefactor_per_second_at_250_C": 17.4, "arrhenius_activation_energy_eV_at_250_C": {"r²SCAN+rVV10": 0.49, "optB88-vdW": 0.72, "HSE06-D3(BJ)": 0.62, "ωB97M-V": 0.57}, "log10_rate_constant_per_second": {"r²SCAN+rVV10": [11.5, 12.7, "at once", "at once"], "rev-vdW-DF2": [12.0, "at once", "at once", "at once"], "optB88-vdW": [8.8, 10.4, 11.5, 12.3], "HSE06-D3(BJ)": [10.0, 11.4, 12.4, 13.0], "ωB97M-V": [10.5, 11.9, 12.7, "at once"], "spread": [3.2, null, null, null]}}, "log10_share_of_sites_taken_if_it_did_not_react": {"r²SCAN+rVV10": [-7.1, -8.3, -9.1, -9.6], "rev-vdW-DF2": [-7.6, -8.7, -9.4, -9.9], "optB88-vdW": [-4.3, -6.0, -7.2, -8.0], "HSE06-D3(BJ)": [-5.5, -7.0, -8.0, -8.7], "ωB97M-V": [-6.1, -7.5, -8.4, -9.0], "spread": [3.3, 2.7, 2.2, 1.9]}}, "reactions": [{"equation": "O–H* + SiH₃(nBu) → O–SiH₂(nBu)* + H₂", "vibrations": "calculated", "over_its_transition_state_from_the_bound_molecule": {"log10_prefactor_per_second_at_250_C": 11.7, "arrhenius_activation_energy_eV_at_250_C": {"r²SCAN+rVV10": 1.47, "rev-vdW-DF2": 1.46, "optB88-vdW": 1.53, "HSE06-D3(BJ)": 1.54, "ωB97M-V": 1.61}, "log10_rate_constant_per_second": {"r²SCAN+rVV10": [-5.8, -2.4, -0.2, 1.5], "rev-vdW-DF2": [-5.8, -2.4, -0.2, 1.5], "optB88-vdW": [-6.5, -3.0, -0.7, 1.0], "HSE06-D3(BJ)": [-6.7, -3.2, -0.8, 0.9], "ωB97M-V": [-7.5, -3.8, -1.4, 0.4], "spread": [1.7, 1.4, 1.2, 1.1]}}, "log10_reverse_rate_constant_per_second": {"r²SCAN+rVV10": [-17.4, -12.1, -8.5, -6.0], "rev-vdW-DF2": [-17.1, -11.9, -8.4, -5.8], "optB88-vdW": [-18.0, -12.6, -9.0, -6.3], "HSE06-D3(BJ)": [-17.2, -12.0, -8.4, -5.9], "ωB97M-V": [-18.9, -13.3, -9.6, -6.9], "spread": [1.8, 1.4, 1.2, 1.1]}, "desorption_of_its_by_product": {"log10_prefactor_per_second_at_250_C": 12.5, "log10_rate_constant_per_second": {"r²SCAN+rVV10": ["at once", 13.0, 12.9, 12.8], "rev-vdW-DF2": [12.9, 12.9, 12.8, 12.7], "optB88-vdW": [12.7, 12.7, 12.6, 12.6], "HSE06-D3(BJ)": [12.8, 12.7, 12.7, 12.6], "ωB97M-V": [12.9, 12.8, 12.8, 12.7], "spread": [null, 0.3, 0.3, 0.2]}}, "log10_chance_that_a_colliding_molecule_reacts_before_it_leaves": {"r²SCAN+rVV10": [-17.3, -15.1, -13.6, -12.5], "rev-vdW-DF2": [-17.8, -15.5, -13.9, -12.7], "optB88-vdW": [-15.3, -13.5, -12.2, -11.3], "HSE06-D3(BJ)": [-16.6, -14.6, -13.1, -12.1], "ωB97M-V": [-18.1, -15.7, -14.1, -12.9], "spread": [2.8, 2.2, 1.9, 1.6]}, "log10_rate_per_site_per_second": {"r²SCAN+rVV10": [-12.9, -10.7, -9.3, -8.2], "rev-vdW-DF2": [-13.3, -11.1, -9.5, -8.4], "optB88-vdW": [-10.9, -9.1, -7.9, -7.0], "HSE06-D3(BJ)": [-12.2, -10.2, -8.8, -7.8], "ωB97M-V": [-13.6, -11.3, -9.8, -8.6], "spread": [2.7, 2.2, 1.9, 1.6]}}]}, "run_times": ["placing of the adsorbate's starts, by geometry alone: 6 s on 4 vCPUs (AMD EPYC).", "relaxations with a learned potential, and not DFT, 2 runs (126 atoms): 2 to 42 s each on one shared H100.", "anneals by molecular dynamics, and relaxations with a learned potential, and not DFT, 2 runs (124 to 126 atoms): 51 to 72 s each on one shared H100.", "search for poses with the learned potential PET-MAD-S 1.6.0 and D3 (126 atoms): 1,362 s on 16 vCPUs (AMD EPYC).", "r²SCAN+rVV10 relaxation, with the learned potential PET-MAD choosing the steps, 11 runs (109 to 126 atoms): 39 to 288 s each on 16 vCPUs (AMD EPYC, Intel Xeon).", "r²SCAN+rVV10 single point, with a search for lower electronic states, 11 runs (109 to 126 atoms): 46 to 235 s each on 16 vCPUs (AMD EPYC, Intel Xeon).", "r²SCAN+rVV10 relaxation of a molecule in the DFT code, with the learned potential PET-MAD choosing the steps, 2 runs (2 to 17 atoms): 15 to 26 s each on 8 vCPUs (AMD EPYC).", "r²SCAN+rVV10 single point of a molecule in the DFT code, with a search for lower electronic states, 4 runs (2 to 17 atoms): 17 to 94 s each on 8 vCPUs (AMD EPYC, Intel Xeon).", "search for the step's paths with the learned potential PET-MAD and D3(BJ) (126 atoms): 2,066 s on 16 vCPUs (Intel Xeon).", "first guesses at the step's saddles with the learned potential PET-MAD and D3(BJ) (126 atoms): 583 s on 16 vCPUs (AMD EPYC).", "searches for saddles and their ends with a learned potential, and not DFT, 3 runs (126 atoms): 64 to 188 s each on one shared H100.", "turning groups about their bonds, with no energies: 3 s on 4 vCPUs (Intel Xeon).", "checks of the proposed structures with the learned potential PET-MAD and D3(BJ) (126 atoms): 421 s on 8 vCPUs (AMD EPYC).", "r²SCAN+rVV10 search for saddles and their ends in the DFT code, with the learned potential PET-MAD choosing the steps (126 atoms): 1,993 s on 32 vCPUs (Intel Xeon).", "rev-vdW-DF2 single point of a molecule in the DFT code, with a search for lower electronic states, 2 runs (2 to 17 atoms): 28 to 70 s each on 8 vCPUs (Intel Xeon).", "optB88-vdW single point of a molecule in the DFT code, with a search for lower electronic states, 2 runs (2 to 17 atoms): 15 to 34 s each on 8 vCPUs (Intel Xeon).", "HSE06-D3(BJ) single point of a molecule in the DFT code, with a search for lower electronic states, 2 runs (2 to 17 atoms): 13 to 47 s each on 8 vCPUs (Intel Xeon).", "ωB97M-V single point of a molecule in the DFT code, with a search for lower electronic states, 2 runs (2 to 17 atoms): 43 to 108 s each on 8 vCPUs (Intel Xeon).", "rev-vdW-DF2 single point, with a search for lower electronic states, 2 runs (109 to 126 atoms): 34 to 41 s each on 16 vCPUs (AMD EPYC).", "optB88-vdW single point, with a search for lower electronic states, 2 runs (109 to 126 atoms): 43 to 82 s each on 16 vCPUs (AMD EPYC, Intel Xeon).", "HSE06-D3(BJ) single point, with a search for lower electronic states (109 atoms): 16 s on one H200.", "ωB97M-V single point, with a search for lower electronic states (109 atoms): 32 s on one H200.", "rev-vdW-DF2 single points on 4 structures in the DFT code, with a search for lower electronic states (126 atoms): 280 s on 16 vCPUs (Intel Xeon).", "optB88-vdW single points on 4 structures in the DFT code, with a search for lower electronic states (126 atoms): 191 s on 16 vCPUs (AMD EPYC).", "HSE06-D3(BJ) single points on 4 structures in the DFT code, with a search for lower electronic states (126 atoms): 1,005 s on 16 vCPUs (Intel Xeon).", "ωB97M-V single points on 4 structures in the DFT code, with a search for lower electronic states (126 atoms): 2,729 s on 16 vCPUs (AMD EPYC).", "r²SCAN+rVV10 single points on 4 structures in the DFT code, with a search for lower electronic states (126 atoms): 2,438 s on 16 vCPUs (Intel Xeon).", "r²SCAN+rVV10 force constants by finite differences in the DFT code, 9 runs (109 to 126 atoms): 140 to 2,101 s each on 16 vCPUs (AMD EPYC, Intel Xeon).", "r²SCAN+rVV10 force constants by finite differences in the DFT code, 2 runs (2 to 17 atoms): 27 to 571 s each on 8 vCPUs (AMD EPYC).", "HSE06-D3(BJ) single point, with a search for lower electronic states (126 atoms): 543 s on 16 vCPUs (Intel Xeon).", "ωB97M-V single point, with a search for lower electronic states (126 atoms): 901 s on 16 vCPUs (Intel Xeon)."]}